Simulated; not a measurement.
{"formula": "TiBr2", "space_group": "P-3m1", "property": "relaxed structure and ground state", "method": {"name": "r²SCANh", "program": "dft", "in_general": "The crystal is relaxed with density functional theory in a plane-wave PAW code, using r²SCANh, a hybrid of r²SCAN with a tenth of exact exchange, with spin. DFT starts from a learned potential's guess (PET-MAD or PET-OMat) where that lies near the starting structure, and from the starting structure too where the guess goes far. A few collinear magnetic orders are tried wherever a moment survives, and the relaxation keeps the starting symmetry unless such an order lowers it. All this is at 0 K, for perfectly ordered crystals, without zero-point energy, spin–orbit coupling, a Hubbard U or long-range dispersion forces. Here r²SCAN relaxes each crystal first and searches its magnetic orders. r²SCANh then relaxes it again on a coarser k-mesh, and its energy is corrected to the usual mesh by the change that r²SCAN shows between the two. That leaves an error of about 2 meV per atom in an insulator, and up to 20 in a metal. Where both functionals give a crystal no moments and a gap of over 0.15 eV, and r²SCAN shows that the coarser mesh displaces its structure, that is corrected in the same way."}, "structure": {"cell": {"a": 3.876, "c": 6.507}, "sites": [["Ti", "1a", 0, 0, 0], ["Br", "2d", "1/3", "2/3", 0.2325]], "relaxed_in": "r²SCANh", "starting_structure": "a calculated one from the Materials Project", "before_relaxation": {"space_group": "P-3m1", "cell": {"a": 3.881, "c": 6.424}, "sites": [["Ti", "1a", 0, 0, 0], ["Br", "2d", "1/3", "2/3", 0.2349]]}}, "values": {"volume_Å3_per_atom": 28.22, "density_g_per_cm3": 4.07, "band_gap_eV": 2.14, "least_direct_gap_eV": 2.33, "magnetic_order": "antiferromagnetic", "net_spin_moment_μB_per_formula_unit": 0.0, "largest_atomic_spin_moment_μB": 1.59}, "measured": ["Measured at an unlisted temperature: a = 3.629 Å and c = 6.492 Å (Ehrlich et al., Zeitschrift für anorganische und allgemeine Chemie 312, 80, 1961; COD 1535971). The relaxed volume is 14.3% larger. Only the cell is compared, since that entry's coordinates are uncertain."], "notes_on_the_results": {"notes": ["Relaxed TiBr₂: space group P-3m1, 3 atoms in the primitive cell, 28.22 Å³ per atom, 4.07 g/cm³", "Neighbours: Ti has 6 Br at 2.70 Å [TiBr₆ octahedron]. Br has 3 Ti at 2.70 Å. The shortest Ti–Ti distance is 3.88 Å.", "The strongest bonds, judged by their lengths, form layers, and the shortest contact between those is Br–Br at 4.14 Å.", "DFT ends in this structure both from the starting structure and from a learned potential's guess.", "Formation energy: −1.536 eV per atom, from hcp Ti (space group P6_3/mmc) and solid Br₂ (space group Cmce).", "Magnetism: undecided, since the states that were compared may fill their orbitals differently. The results here are for the one that ends lowest, which is antiferromagnetic, with no net moment. That doubt is from r²SCAN's search. Spins are opposed in 2/3 of the Ti–Ti pairs at 3.88 Å. The spins form alternating (011) layers, 3.0 Å apart. The moments within atomic spheres, whose radii are about 0.4 of each atom's shortest bond and so grow with it, are Ti ±1.59 μB. r²SCAN searched the magnetic orders from seven collinear starts, and its best with opposed spins was then relaxed in r²SCANh, as were parallel spins. In r²SCANh it lies 26 meV per Ti below them.", "This order strains the crystal by up to 0.4%, which is averaged out in the structure above.", "r²SCAN had relaxed the crystal to 27.67 Å³ per atom.", "Band gap (r²SCANh): 2.14 eV, indirect. The least direct gap is 2.33 eV. That is in the zone of the magnetic cell, which is twice as large as the crystal's primitive cell and folds its bands. On this structure r²SCAN's gap is 0.92 eV, and its least direct gap is 1.06 eV."]}, "run_times": {"this_calculation": ["r²SCAN single point, 17 runs: from 3 s (3 atoms, 196 k-points, light settings) to 14 s (12 atoms, 48 k-points, spin-polarised, light settings) on 4 vCPUs, summing to 96 s.", "r²SCAN relaxation, 4 runs (3 atoms, spin-polarised): from 4 s (144 k-points, 2 steps) to 13 s (576 k-points, 9 steps) on 4 vCPUs (AMD EPYC), summing to 27 s.", "r²SCAN relaxation, 2 runs (6 atoms, spin-polarised): 6 s (240 k-points, 2 steps) and 8 s (135 k-points, 6 steps) on 16 vCPUs.", "r²SCANh single point, 3 runs (spin-polarised): from 8 s (3 atoms, 144 k-points) to 17 s (6 atoms, 72 k-points) on 16 vCPUs, summing to 38 s.", "PBEsol+U single point, 4 runs (spin-polarised): from 2 s to 3 s (both of those: 3 atoms, 36 k-points) on 4 vCPUs (AMD EPYC), summing to 11 s.", "PBEsol+U search for the lowest filling of the orbitals, 2 runs (spin-polarised, light settings): 2 s (3 atoms, 36 k-points) and 5 s (6 atoms, 16 k-points) on 4 vCPUs (AMD EPYC).", "r²SCANh single point, 2 runs (spin-polarised): 18 s (3 atoms, 144 k-points) and 60 s (6 atoms, 72 k-points) on 16 vCPUs.", "r²SCANh relaxation, 2 runs (spin-polarised, 6 steps): 52 s (3 atoms, 144 k-points) and 58 s (6 atoms, 72 k-points) on 16 vCPUs.", "r²SCAN single point with band energies, 2 runs (6 atoms, 240 k-points, spin-polarised): 14 s (bands at 35 k-points) and 15 s (bands at 205 k-points) on 16 vCPUs (Intel Xeon).", "r²SCANh single point with band energies (6 atoms, 48 k-points, bands at 4 k-points, spin-polarised): 45 s on 16 vCPUs (Intel Xeon).", "Together these used 93 vCPU-minutes."]}}